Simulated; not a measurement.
{"formula": "Y2RuIn8", "space_group": "P4/mmm", "property": "relaxed structure and formation energy", "method": {"name": "r²SCAN", "program": "dft", "known_error": "On alloys and other crystals with few anions or none in our tests, it missed measured formation enthalpies by 0.05 eV per atom and volumes by 1.5% on average. Its competing phases and elements may have used any of our builds. Put on one zero, their energies agreed within 0.13 meV per atom in nine of ten, but about one magnetic run in fifty ended in another state."}, "notes": ["A learned potential took the relaxation's first steps, and DFT finished it. No distortion of lower symmetry was looked for, except any that an order of spins or orbitals brings, so the crystal may be unstable against one.", "The hull is built from a list of measured and predicted phases of these elements, in the same method. Most of those were relaxed by a learned potential and then loosely by DFT, which in a few left the potential's cell as it was.", "In our tests the cohesive energies of 22 transition metals missed by 0.4 eV per atom on average, and a compound carries its elements' errors in proportion.", "The states at the Fermi level are averaged over about 0.1 eV.", "A label such as In1 counts that element's sites, in the structure's order.", "The formation energy is relative to hcp Y (ferromagnetic in r²SCAN, unlike the real metal; the moments lower that metal by about 40 meV per Y atom), hcp Ru and tetragonal In.", "Our list of phases has no other structure of this formula, so none was compared."], "structure": {"cell": {"a": 4.606, "c": 12.167}, "sites": [["Y", "2g", 0, 0, 0.308], ["Ru", "1a", 0, 0, 0], ["In", "2e", 0, 0.5, 0.5], ["In", "2h", 0.5, 0.5, 0.3079], ["In", "4i", 0, 0.5, 0.1215]], "relaxed_in": "r²SCAN", "before_relaxation": {"source": "a calculated one from the Alexandria database", "space_group": "P4/mmm", "cell": {"a": 4.636, "c": 12.267}, "sites": [["Y", "2g", 0, 0, 0.308], ["Ru", "1a", 0, 0, 0], ["In", "2e", 0, 0.5, 0.5], ["In", "2h", 0.5, 0.5, 0.3095], ["In", "4i", 0, 0.5, 0.1221]]}}, "values": {"formation_energy_eV_per_atom": -0.452, "energy_above_hull_meV_per_atom": 0, "cohesive_energy_eV_per_atom": 3.52, "band_gap_eV": 0.0, "states_at_fermi_level_per_eV_per_atom": 0.34, "unenhanced_sommerfeld_coefficient_mJ_per_K2_per_mol_of_atoms": 0.79, "density_g_per_cm3": 7.7, "volume_Å3_per_atom": 23.46, "magnetic_order": "none", "dimensions_of_bonding": 3, "is_polar": false, "nearest_neighbours_Å": {"Ru–In": 2.74, "In–In": 2.96, "Y–In": 3.23}, "neighbours": {"Y": "12 In (4 at 3.23, 4 at 3.26 and 4 at 3.28 Å)", "Ru": "8 In at 2.74 Å [cube]", "In1": "8 In (4 at 3.26 and 4 at 3.28 Å) and 4 Y at 3.28 Å [cuboctahedron]", "In2": "8 In (4 at 3.23 and 4 at 3.28 Å) and 4 Y at 3.26 Å [cuboctahedron]", "In3": "2 Ru at 2.74 Å, 7 In (1 at 2.96, 2 at 3.23 and 4 at 3.26 Å) and 2 Y at 3.23 Å"}, "shortest_distances_of_other_pairs_Å": {"Y–Ru": 3.75}, "lowest_mixture_of_other_formulas": [{"formula": "YRuIn5", "space_group": "P4/mmm", "share_of_atoms": 0.636, "formation_energy_eV_per_atom": -0.4, "structure_is_from": "Alexandria"}, {"formula": "YIn3", "space_group": "Pm-3m", "share_of_atoms": 0.364, "formation_energy_eV_per_atom": -0.528, "structure_is_from": "the Materials Project"}], "energy_above_that_mixture_meV_per_atom": -5}, "notes_on_the_results": {"notes": ["The relaxed crystal is itself among the listed phases, one from Alexandria.", "No lower state came from starting with parallel or opposed spins."]}, "run_times": {"relaxation_and_ground_state": ["The learned potential PET-MAD, first guess at the structure, which DFT may not use (11 atoms): 10 s on 4 vCPUs (AMD EPYC).", "r²SCAN single point, 5 runs (11 atoms): from 9 s (324 k-points) to 14 s (128 k-points, spin-polarised, light settings) on 4 vCPUs (AMD EPYC), summing to 56 s.", "r²SCAN single point, 3 runs (22 atoms, 64 k-points, spin-polarised, light settings): 10 to 17 s each on 16 vCPUs (AMD EPYC), summing to 40 s.", "r²SCAN relaxation, 2 runs (11 atoms): 11 s (144 k-points, 5 steps) and 12 s (324 k-points, 4 steps) on 16 vCPUs (AMD EPYC).", "r²SCAN single point with band energies (11 atoms, 196 k-points, bands at 101 k-points): 13 s on 16 vCPUs (AMD EPYC).", "Together these used 25 vCPU-minutes."]}}